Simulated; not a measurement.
{"stack_from_the_bottom_up": "Ru(0001) | Zr3Al(111)", "subject": "The electrical resistance and the adhesion of a clean, sharp join of two conductors, as at the floor of a via in a chip's wiring.", "series": ["Sharp joins with Ru(0001) (what changes is the other conductor, and with it the match of the lattices)", "Sharp joins with Zr3Al(111) (what changes is the other conductor, and with it the match of the lattices)"], "method": {"structure": "Plane-wave PAW r²SCAN in our DFT code, at 0 K, with a smooth cutoff centred on 450 eV and no spin–orbit coupling. The slab has 140 atoms and 100 Å², with vacuum beyond it and a dipole correction. Its crystals share one plane lattice, at which each bulk was relaxed along the normal. Each lead's outer planes keep that bulk's spacing, and the upper ones move as one block. The rest was relaxed with 8 k-points in the plane and 0.2 eV of Gaussian smearing, with spin. The candidate forms were ranked without spin, and only the lowest few were tried with it.", "search": "The learned potentials PET-MAD-XS and PET-MAD proposed forms, in 360 relaxations and short anneals. Those varied each crystal's translation and twin, and the number of each lead's atoms at its face (by whole formula units), which come from or go to its bulk. 2 of 2 independent searches ended within 0.01 J/m² of PET-MAD's lowest. r²SCAN relaxed 3 forms, and the lowest that kept both leads' crystals whole is given. The faces, their terminations and orientation, and the repeat were chosen, and not searched. The interfaces were kept sharp, so mixing and reaction weren't tried.", "resistance": "Landauer transmission at zero bias between two semi-infinite perfect crystals, from plane-wave PAW DFT in our DFT code, in r²SCAN, PBEsol and LAK (the meta-GGA of Lebeda, Aschebrock and Kümmel), all on one structure. The junction's potential comes from a slab of 268 atoms, with about 15 Å or more of each crystal, k-points that span 38 Å or more, a Gaussian smearing of 0.1 eV and no search for lower electronic states. Each crystal's potential comes from a bulk run of its own. The plane waves fade out smoothly around 450 eV in r²SCAN, 360 eV in PBEsol and 570 eV in LAK. The conductance per area, G, is averaged over the electrons' energies at 300 K, with the atoms at rest, and is summed over 349 inequivalent k-points in r²SCAN, which the program refined. With G₁ and G₂ the perfect crystals' ballistic conductances, the specific resistance is 1/G − (1/G₁ + 1/G₂)/2, a formula that takes the arriving electrons' directions to be randomised. 1 fΩ m² is 10⁻¹⁵ Ω m².", "adhesion": "The work of adhesion parts two materials. A bare lead is left with a perfect, pure face, for which any atoms come from or go to its bulk. Each half keeps the stack's plane lattice, and was shaken and relaxed by r²SCAN, with no search for reconstructions. The energies are single points with 16 k-points and 0.15 eV of smearing, extrapolated to none, each with a search for lower electronic states, which tries other magnetic orders in r²SCAN only. PBEsol and RPBE use r²SCAN's structures, scaled evenly to their own mean volume of the two leads."}, "checks_and_errors": {"resistance": "This method missed its lab check. On sharp joins of 27 pairs of elemental metals, the main method differed from the resistances measured in cold, mostly sputtered multilayers by a factor of 1.8 on average, with 16 too high, and several off by over threefold. A magnet counted by a quarter of the sum of its two spins' resistances. Without the 4 pairs that mix most in those samples the mean factor was 1.6. Where two pairs' measurements differ by over 75%, it ordered them rightly 83% of the time. Through a layer of h-BN it was many orders of magnitude under the one measurement, whose transferred sheet may not have been in clean contact. We found no usable measurement for a conducting liner, a residue or a compound's join. As a second code, SIESTA with TBtrans repeated 88 of our smaller junctions in PBEsol, on the same structures and by the same formula. Of those, 53 had a liner or residue, and 81 were drawn at random. It gave no result on 2 more. It hadn't finished 2 more. Our DFT code's whole resistance differed from SIESTA's by a median 1.9%, and by at most 17%.", "adhesion": "Works of adhesion missed our lab check, on 12 similar pairs, nearly all with Cu. Clean cells at 0 K differed from the measurements, most of which were made hot, by 99% of their size on average (10 too high).", "our_tests_of_these_stacks": "In 12 stacks, longer leads with refined k-points moved the resistance by under 4%, but by 9% through graphene. In eight, denser k-points moved the work by under 1%. Relaxing 4 Å more of each lead moved the work by up to 3%, and the resistance by up to 4% in six joins and by 5, 9 and 21% through three crystalline films. In 12 joins drawn at random, a search of twice the effort from another seed found a form over 0.01 J/m² lower once, by 0.02 J/m². Another orientation can change both values far more. ", "limits": "A real join is often rough, mixed or contaminated. A small repeat has no widely spaced misfit dislocations, and fixes the crystals' orientation and strain."}, "layers_in_r²SCAN": {"lower Ru": {"crystal": "hcp", "surface_cells": 16, "principal_strains_in_the_plane_percent": [-0.4, -0.4], "strain_along_the_normal_percent": 0.2}, "upper Zr3Al": {"crystal": "L12", "surface_cells": 3, "principal_strains_in_the_plane_percent": [0.4, 0.4], "strain_along_the_normal_percent": -0.2, "least_angle_between_its_closest_rows_and_those_of_the_crystal_below_deg": 30}, "atoms_added_to_the_lower_and_the_upper_lead's_perfect_face": [0, 0]}, "resistance": {"by_method": {"r²SCAN": {"specific_resistance_fOhm_m2": 1.72, "conductance_per_fOhm_m2": 0.3311, "perfect_crystal's_ballistic_conductance_per_fOhm_m2": {"lower Ru": 1.69, "upper Zr3Al": 0.496}, "percent_of_channels_reflected": {"lower Ru": 80.4, "upper Zr3Al": 33.3}, "percent_that_must_reflect_for_want_of_a_channel_at_the_same_wavevector_of_this_cell": {"lower Ru": 71.0, "upper Zr3Al": 1.0}, "program's_estimate_of_the_k_sum's_error_in_the_conductance_percent": 1.0}, "PBEsol": {"specific_resistance_fOhm_m2": 1.72, "conductance_per_fOhm_m2": 0.3296, "perfect_crystal's_ballistic_conductance_per_fOhm_m2": {"lower Ru": 1.68, "upper Zr3Al": 0.49}, "percent_of_channels_reflected": {"lower Ru": 80.4, "upper Zr3Al": 32.8}, "percent_that_must_reflect_for_want_of_a_channel_at_the_same_wavevector_of_this_cell": {"lower Ru": 71.0, "upper Zr3Al": 0.0}, "program's_estimate_of_the_k_sum's_error_in_the_conductance_percent": 1.0}, "LAK": {"specific_resistance_fOhm_m2": 1.71, "conductance_per_fOhm_m2": 0.3337, "perfect_crystal's_ballistic_conductance_per_fOhm_m2": {"lower Ru": 1.7, "upper Zr3Al": 0.505}, "percent_of_channels_reflected": {"lower Ru": 80.3, "upper Zr3Al": 33.9}, "percent_that_must_reflect_for_want_of_a_channel_at_the_same_wavevector_of_this_cell": {"lower Ru": 70.0, "upper Zr3Al": 0.0}, "program's_estimate_of_the_k_sum's_error_in_the_conductance_percent": 0.9}}, "range_across_methods_as_percent_of_their_mean": 0.3, "what_it_adds_to_a_via_of_10_by_10_nm_in_r²SCAN_ohm": 17.2, "specific_resistance_if_the_join_scattered_every_electron_at_random_from_r²SCAN's_leads_fOhm_m2": 1.3}, "adhesion": {"lower Ru | upper Zr3Al": {"work_of_adhesion_J_m2": {"r²SCAN": 4.34, "PBEsol": 4.58, "RPBE": 3.74}, "work_functions_of_the_parted_faces_in_r²SCAN_eV": {"lower half": 4.98, "upper half": 4.21}}}, "other_low_forms": [{"r²SCAN_energy_over_the_given_form_J_m2": 0.014, "r²SCAN_specific_resistance_fOhm_m2": 1.76}], "with_copper_for_comparison": {"Cu(111) | Ru(0001)": {"specific_resistance_fOhm_m2": {"r²SCAN": 1.05, "PBEsol": 1.06, "LAK": 1.04}, "work_of_adhesion_J_m2": {"r²SCAN": 3.33, "PBEsol": 3.56, "RPBE": 2.57}}, "Cu(111) | Zr3Al(111)": {"specific_resistance_fOhm_m2": {"r²SCAN": 1.72, "PBEsol": 1.66, "LAK": 1.77}, "work_of_adhesion_J_m2": {"r²SCAN": 3.1, "PBEsol": 3.31, "RPBE": 2.51}}}, "bonds_and_charges_in_r²SCAN": {"lower Ru | upper Zr3Al": {"spacing_of_the_two_first_layers_A": 2.32, "their_ranges_of_heights_A": [0.03, 0.05], "pairs_of_the_two_materials": {"Ru-Al": {"shortest_A": 2.52, "within_3.19_A": {"per_nm2": 6.0, "mean_A": 2.68}}, "Ru-Zr": {"shortest_A": 2.52, "within_3.48_A": {"per_nm2": 35.8, "mean_A": 3.0}}}, "atoms_at_the_interface": {"lower Ru": {"Ru": {"atoms": 16, "mean_hirshfeld_moment_muB": 0.0}}, "upper Zr3Al": {"Zr": {"atoms": 9, "mean_hirshfeld_moment_muB": -0.01}, "Al": {"atoms": 3, "mean_hirshfeld_moment_muB": 0.0}}}}, "the leads' deeper relaxed planes": {"lower Ru": {"Ru": {"atoms": 32, "mean_hirshfeld_moment_muB": 0.0}}, "upper Zr3Al": {"Zr": {"atoms": 18, "mean_hirshfeld_moment_muB": 0.0}, "Al": {"atoms": 6, "mean_hirshfeld_moment_muB": 0.0}}}}, "notes": ["r²SCAN found moments of up to 0.7 μB in the stack and 0.7 μB in the upper half, counting the slab's far faces.", "PBEsol found moments of up to 0.2 μB in the stack and 0.3 μB in the upper half, counting the slab's far faces.", "RPBE found moments of up to 0.4 μB in the stack and 0.5 μB in the upper half, counting the slab's far faces."], "structure": {"about": "The relaxed slab. Its first 32 atoms and its next 24 are perfect crystal, which the lower and the upper lead continue.", "cell_A": [[10.7697, 0.0, 0.0], [-5.3848, 9.3268, 0.0], [0.0, 0.0, 34.0]], "atoms_A": [["Ru", 0.0, 0.0, 8.636], ["Ru", -1.346, 2.332, 8.636], ["Ru", -2.692, 4.663, 8.636], ["Ru", -4.039, 6.995, 8.636], ["Ru", 2.692, 0.0, 8.636], ["Ru", 1.346, 2.332, 8.636], ["Ru", 0.0, 4.663, 8.636], ["Ru", -1.346, 6.995, 8.636], ["Ru", 5.385, 0.0, 8.636], ["Ru", 4.039, 2.332, 8.636], ["Ru", 2.692, 4.663, 8.636], ["Ru", 1.346, 6.995, 8.636], ["Ru", 8.077, 0.0, 8.636], ["Ru", 6.731, 2.332, 8.636], ["Ru", 5.385, 4.663, 8.636], ["Ru", 4.039, 6.995, 8.636], ["Ru", -4.039, 8.55, 6.5], ["Ru", 0.0, 1.554, 6.5], ["Ru", -1.346, 3.886, 6.5], ["Ru", -2.692, 6.218, 6.5], ["Ru", -1.346, 8.55, 6.5], ["Ru", 2.692, 1.554, 6.5], ["Ru", 1.346, 3.886, 6.5], ["Ru", 0.0, 6.218, 6.5], ["Ru", 1.346, 8.55, 6.5], ["Ru", 5.385, 1.554, 6.5], ["Ru", 4.039, 3.886, 6.5], ["Ru", 2.692, 6.218, 6.5], ["Ru", 4.039, 8.55, 6.5], ["Ru", 8.077, 1.554, 6.5], ["Ru", 6.731, 3.886, 6.5], ["Ru", 5.385, 6.218, 6.5], ["Zr", -2.24, 5.437, 24.929], ["Zr", 3.145, 2.328, 24.929], ["Zr", 3.145, 8.546, 24.929], ["Zr", 0.453, 6.991, 24.929], ["Zr", 5.838, 3.882, 24.929], ["Zr", 0.453, 0.774, 24.929], ["Zr", 5.838, 6.991, 24.929], ["Zr", 0.453, 3.882, 24.929], ["Zr", 5.838, 0.774, 24.929], ["Al", -2.24, 8.546, 24.929], ["Al", 3.145, 5.437, 24.929], ["Al", 8.53, 2.328, 24.929], ["Zr", 4.94, 5.437, 27.451], ["Zr", -0.445, 2.328, 27.451], ["Zr", -0.445, 8.546, 27.451], ["Zr", -3.137, 6.991, 27.451], ["Zr", 2.248, 3.882, 27.451], ["Zr", 7.633, 0.774, 27.451], ["Zr", 2.248, 6.991, 27.451], ["Zr", 7.633, 3.882, 27.451], ["Zr", 2.248, 0.774, 27.451], ["Al", 4.94, 8.546, 27.451], ["Al", -0.445, 5.437, 27.451], ["Al", 4.94, 2.328, 27.451], ["Ru", -4.008, 8.554, 15.049], ["Ru", -0.038, 1.663, 15.029], ["Ru", -1.357, 3.856, 15.05], ["Ru", -2.719, 6.301, 15.023], ["Ru", -1.25, 8.53, 15.037], ["Ru", 2.615, 1.467, 15.029], ["Ru", 1.46, 3.865, 15.032], ["Ru", -0.066, 6.141, 15.04], ["Ru", 1.345, 8.548, 15.023], ["Ru", 5.352, 1.648, 15.042], ["Ru", 4.018, 3.908, 15.049], ["Ru", 2.662, 6.31, 15.036], ["Ru", 4.138, 8.531, 15.042], ["Ru", 8.012, 1.481, 15.036], ["Ru", 6.82, 3.867, 15.022], ["Ru", 5.323, 6.151, 15.023], ["Ru", 0.01, 0.011, 12.903], ["Ru", 9.4, 2.319, 12.896], ["Ru", -2.689, 4.684, 12.901], ["Ru", 6.713, 6.986, 12.902], ["Ru", -2.668, 9.313, 12.897], ["Ru", 1.347, 2.332, 12.908], ["Ru", 0.007, 4.649, 12.902], ["Ru", -1.336, 6.996, 12.898], ["Ru", 5.392, 0.011, 12.906], ["Ru", 4.025, 2.333, 12.903], ["Ru", 2.693, 4.69, 12.897], ["Ru", 1.335, 6.994, 12.907], ["Ru", 2.7, 9.316, 12.907], ["Ru", 6.727, 2.323, 12.898], ["Ru", 5.402, 4.652, 12.903], ["Ru", 4.034, 7.003, 12.897], ["Ru", -4.037, 8.55, 10.784], ["Ru", -0.001, 1.556, 10.775], ["Ru", -1.347, 3.883, 10.784], ["Ru", -2.694, 6.219, 10.772], ["Ru", -1.342, 8.55, 10.762], ["Ru", 2.69, 1.551, 10.775], ["Ru", 1.349, 3.886, 10.775], ["Ru", -0.001, 6.21, 10.778], ["Ru", 1.346, 8.549, 10.778], ["Ru", 5.379, 1.558, 10.778], ["Ru", 4.036, 3.887, 10.784], ["Ru", 2.69, 6.221, 10.761], ["Ru", 4.044, 8.554, 10.778], ["Ru", 8.075, 1.549, 10.762], ["Ru", 6.732, 3.887, 10.772], ["Ru", 5.384, 6.215, 10.772], ["Zr", -2.212, 5.386, 17.368], ["Zr", 3.187, 2.383, 17.36], ["Zr", 3.148, 8.558, 17.361], ["Zr", 0.457, 6.978, 17.359], ["Zr", 5.772, 3.882, 17.367], ["Zr", 0.47, 0.707, 17.357], ["Zr", 5.865, 7.045, 17.369], ["Zr", 0.38, 3.895, 17.362], ["Zr", 5.818, 0.775, 17.361], ["Al", -2.316, 8.551, 17.325], ["Al", 3.173, 5.373, 17.324], ["Al", 8.566, 2.39, 17.324], ["Zr", 4.931, 5.446, 19.881], ["Zr", -0.452, 2.324, 19.883], ["Zr", -0.447, 8.546, 19.883], ["Zr", -3.13, 6.997, 19.882], ["Zr", 2.243, 3.893, 19.887], ["Zr", 7.629, 0.778, 19.885], ["Zr", 2.246, 6.996, 19.882], ["Zr", 7.627, 3.878, 19.88], ["Zr", 2.251, 0.777, 19.884], ["Al", 4.929, 8.549, 19.867], ["Al", -0.442, 5.446, 19.867], ["Al", 4.941, 2.322, 19.868], ["Zr", 1.348, 5.436, 22.398], ["Zr", 6.732, 2.33, 22.396], ["Zr", -4.048, 8.546, 22.397], ["Zr", 4.043, 6.991, 22.394], ["Zr", -1.338, 3.892, 22.396], ["Zr", 4.04, 0.774, 22.397], ["Zr", -1.344, 6.989, 22.396], ["Zr", 4.048, 3.871, 22.397], ["Zr", 9.428, 0.772, 22.398], ["Al", 1.349, 8.546, 22.4], ["Al", 6.733, 5.437, 22.402], ["Al", 1.349, 2.328, 22.404]]}, "run_times": ["r²SCAN relaxation of a bulk crystal, in our DFT code (2 atoms): 7 s on 8 vCPUs (AMD EPYC).", "r²SCAN relaxation of a bulk crystal, in our DFT code (4 atoms): 18 s on 16 vCPUs (AMD EPYC).", "r²SCAN relaxation of the bulk crystals on their common plane lattice, in our DFT code (4 atoms): 17 s on 16 vCPUs (AMD EPYC).", "search for the stack's forms with the learned potentials PET-MAD-XS and PET-MAD, 2 runs (140 atoms): 618 to 622 s each on 16 vCPUs (Intel Xeon).", "r²SCAN relaxation of the stack, in our DFT code, 5 runs (140 atoms): 18 to 50 s each on one H100.", "r²SCAN single point, in our DFT code, 3 runs (140 atoms): 124 to 175 s each on one H100.", "r²SCAN single point, in our DFT code (140 atoms): 2,662 s on 32 vCPUs (Intel Xeon).", "r²SCAN relaxation of one of the parted halves, in our DFT code, 3 runs (60 to 80 atoms): 69 to 773 s each on 16 vCPUs (AMD EPYC, Intel Xeon).", "r²SCAN single point, in our DFT code, 3 runs (60 to 80 atoms): 1,103 to 1,578 s each on 16 vCPUs (AMD EPYC).", "PBEsol relaxation of a bulk crystal, in our DFT code (2 atoms): 10 s on 8 vCPUs (AMD EPYC).", "PBEsol relaxation of a bulk crystal, in our DFT code (4 atoms): 41 s on 16 vCPUs (Intel Xeon).", "PBEsol single point, in our DFT code, 2 runs (60 to 80 atoms): 391 to 1,032 s each on 16 vCPUs (AMD EPYC, Intel Xeon).", "RPBE relaxation of a bulk crystal, in our DFT code (2 atoms): 7 s on 8 vCPUs (AMD EPYC).", "RPBE relaxation of a bulk crystal, in our DFT code (4 atoms): 40 s on 16 vCPUs (Intel Xeon).", "RPBE single point, in our DFT code, 2 runs (60 to 80 atoms): 371 to 1,197 s each on 16 vCPUs (AMD EPYC, Intel Xeon).", "PBEsol single point, in our DFT code (140 atoms): 2,363 s on 32 vCPUs (Intel Xeon).", "RPBE single point, in our DFT code (140 atoms): 1,476 s on 32 vCPUs (AMD EPYC).", "r²SCAN transmission in our DFT code, 2 runs (268 atoms): 4,159 to 10,753 s each on 32 vCPUs (AMD EPYC, Intel Xeon).", "r²SCAN transmission in our DFT code, 2 runs (268 atoms): 626 to 718 s each on one H100.", "PBEsol transmission in our DFT code (268 atoms): 2,159 s on 32 vCPUs (AMD EPYC).", "PBEsol transmission in our DFT code (268 atoms): 602 s on one H100.", "LAK transmission in our DFT code, in which at least one calculation stopped for want of memory (268 atoms): 814 s on 32 vCPUs (AMD EPYC).", "LAK transmission in our DFT code (268 atoms): 3,828 s on 32 vCPUs (AMD EPYC).", "LAK transmission in our DFT code (268 atoms): 796 s on one H100."]}